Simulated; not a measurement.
{"formula": "MgSiP2", "space_group": "I-42d", "property": "point defect", "of": {"defect": "interstitial H"}, "method": {"name": "DD-RSH-CAM supercell at one k-point, with the atoms held where r²SCAN left them after a search in PBEsol, and corrected for its size", "program": "VASP 6.6.1, with our DFT code for the band gap and the permittivities, and pydefect 0.10.1 for the correction", "known_error": "Hydrogen's levels were 0.13 eV from measured ones on average in eight semiconductors."}, "notes": ["Charges from +1 to −1 were calculated, in a supercell of 48 atoms whose images lie 10.4 Å apart. There, at one mean-value k-point, away from Γ, VASP relaxed ten defect structures with PBEsol, and then, with r²SCAN, the best at each charge that the defect held. A relaxation stops, often at its first step in the second functional, once it is predicted to gain under 4 meV more in the first or 8 meV in the second, and that gain is counted. One that runs out of steps may have up to 50 meV left. The size correction (after Kumagai and Oba) uses a static permittivity of 10.0 to 10.4 by axis.", "Only its likeliest places were calculated, so a lower one may have been missed. Only the nearest neighbours are listed, so longer bonds may be left out.", "The remaining notes are on the crystal's structure and ground state.", "The gap in r²SCAN is typically 20 to 30% too narrow, by our tests."], "values": {"host_band_gap_eV": 2.18, "stable_charges": [1, -1], "transition_levels": [{"charges": "+1/-1", "above_valence_band_eV": 1.73, "below_conduction_band_eV": 0.45}]}, "structure": {"cell": {"a": 5.722, "c": 10.192}, "sites": [["Mg", "4a", 0, 0, 0], ["Si", "4b", 0, 0, 0.5], ["P", "8d", 0.2927, 0.25, 0.125]], "relaxed_in": "r²SCAN", "starting_structure": "a calculated one from the Open Quantum Materials Database"}, "ground_state": {"method": "r²SCAN", "program": "our DFT code", "energy_above_hull_meV_per_atom": 0, "magnetic_order": "none"}, "notes_on_the_results": {"notes": ["VASP then ran DD-RSH-CAM on three of the defect's structures and on the perfect cell, with the atoms held. Those are the states that were stable in r²SCAN or might become so, and the hybrid hasn't tested any other charge. The valence-band top is the perfect cell's highest level, moved by r²SCAN's step from its k-point to the true top, and the gap of 2.2 eV is DD-RSH-CAM's by our DFT code. DD-RSH-CAM's share of exact exchange falls from 100% at short range to 13% at long range, which is the inverse of the crystal's electronic permittivity, and is half way between at 0.4 Å.", "As the Fermi level rises through the gap, the defect's charge goes from +1 to −1. (+1/−1) lies 1.73 eV above the valence-band top and 0.45 eV below the conduction-band bottom. It takes more than one electron at once (negative U), and there the charge 0 lies 0.41 eV higher by a hydrogen-like estimate.", "Counting from the valence-band top, the study from r²SCAN's energies, in HSE06's gap of 2.0 eV, has (+1/−1) at 1.55 eV. That puts (+1/−1) 0.45 eV below HSE06's conduction-band bottom.", "At a charge of +1, it has 1 P at 1.41 Å. At a charge of −1, it has 1 Si at 1.63 Å and 1 Mg at 2.18 Å."]}, "run_times": {"this_property": ["Our DFT code, r²SCAN DFPT permittivity and Born charges with their ground state (8 atoms, 5×5×5 k-mesh, 5×5×5 k-mesh for the density and further k-points of its own for the field's response): 10 s on 16 vCPUs (AMD EPYC).", "Our DFT code, RPA@r²SCAN dielectric matrix at one q-point with its ground state (8 atoms, 4 k-points, 696 empty bands, 150 eV screening cutoff): 8 s on 16 vCPUs (AMD EPYC).", "Our DFT code, DD-RSH-CAM single point (8 atoms, 75 k-points): 20 s on 16 vCPUs (AMD EPYC).", "Our DFT code, DD-RSH-CAM's screened stand-in single point with band energies (8 atoms, 75 k-points, bands at 4 k-points): 37 s on 16 vCPUs (AMD EPYC).", "Our DFT code, r²SCAN single point (8 atoms, 75 k-points): 5 s on 4 vCPUs (AMD EPYC).", "Our DFT code, HSE06 single point with band energies (8 atoms, 75 k-points, bands at 4 k-points): 31 s on 16 vCPUs (AMD EPYC).", "Our DFT code, r²SCAN single point with band energies (8 atoms, 5×5×5 k-mesh, bands at 4 k-points): 7 s on 4 vCPUs (AMD EPYC).", "Our DFT code, r²SCAN DFPT Γ-point phonons, permittivity and Born charges with their ground state (8 atoms, 5×5×5 k-mesh, 5×5×5 k-mesh for the density and further k-points of its own for the field's response): 1.8 min on 4 vCPUs (Intel Xeon).", "pydefect, finite-size charge corrections, 12 runs: 2 to 3 s each on 4 vCPUs, summing to 26 s.", "Its runs, timed or not, include those on the perfect crystal, and the semilocal search for the defect's structures."]}}